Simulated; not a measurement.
{"formula": "Y4GaCSb", "space_group": "Cmcm", "property": "relaxed structure and formation energy", "method": {"name": "r²SCAN", "program": "dft", "known_error": "On alloys and other crystals with few anions or none in our tests, it missed measured formation enthalpies by 0.05 eV per atom and volumes by 1.5% on average. Its competing phases and elements may have used any of our builds. Put on one zero, their energies agreed within 0.13 meV per atom in nine of ten, but about one magnetic run in fifty ended in another state."}, "notes": ["A learned potential took the relaxation's first steps, and DFT finished it. No distortion of lower symmetry was looked for, except any that an order of spins or orbitals brings, so the crystal may be unstable against one.", "The values with spin–orbit coupling rest on a further run, with no atom moved. All the others leave it out.", "The hull is built from a list of measured and predicted phases of these elements, in the same method. Most of those were relaxed by a learned potential and then loosely by DFT, which in a few left the potential's cell as it was.", "In our tests the cohesive energies of 22 transition metals missed by 0.4 eV per atom on average, and a compound carries its elements' errors in proportion.", "The states at the Fermi level are averaged over about 0.1 eV.", "A label such as Y1 counts that element's sites, in the structure's order.", "Our list of phases has no other structure of this formula, so none was compared."], "values": {"formation_energy_eV_per_atom": -0.808, "energy_above_hull_meV_per_atom": 28, "cohesive_energy_eV_per_atom": 5.02, "band_gap_eV": 0.0, "states_at_fermi_level_per_eV_per_atom": 0.12, "unenhanced_sommerfeld_coefficient_mJ_per_K2_per_mol_of_atoms": 0.28, "density_g_per_cm3": 5.28, "volume_Å3_per_atom": 25.1, "magnetic_order": "none", "formation_energy_with_spin_orbit_eV_per_atom": -0.809, "band_gap_with_spin_orbit_eV": 0.0, "states_at_fermi_level_with_spin_orbit_per_eV_per_atom": 0.12, "dimensions_of_bonding": 3, "is_polar": false, "nearest_neighbours_Å": {"Y–C": 2.38, "Y–Ga": 3.07, "Y–Sb": 3.11}, "neighbours": {"Y1": "1 C at 2.63 Å, 3 Ga (1 at 3.07 and 2 at 3.40 Å), 2 Sb at 3.38 Å and 4 Y at 3.54 Å", "Y2": "1 C at 2.46 Å, 3 Sb (1 at 3.11 and 2 at 3.37 Å), 2 Ga at 3.38 Å and 4 Y at 3.43 Å", "Y3": "2 C at 2.38 Å (180° apart), 2 Ga at 3.17 Å, 2 Sb at 3.24 Å and 8 Y (4 at 3.36, 2 at 3.43 and 2 at 3.54 Å)", "Ga": "9 Y at 3.07 to 3.40 Å", "C": "6 Y (4 at 2.38, 1 at 2.46 and 1 at 2.63 Å) [CY₆ octahedron, uneven bonds]", "Sb": "9 Y at 3.11 to 3.38 Å"}, "lowest_mixture_of_other_formulas": [{"formula": "Y3GaC", "space_group": "Imma", "share_of_atoms": 0.714, "formation_energy_eV_per_atom": -0.612, "structure_is_by_analogy": true}, {"formula": "YSb", "space_group": "Fm-3m", "share_of_atoms": 0.286, "formation_energy_eV_per_atom": -1.399, "structure_is_from": "the Materials Project"}], "energy_above_that_mixture_meV_per_atom": 28}, "structure": {"cell": {"a": 6.717, "b": 15.567, "c": 6.722}, "sites": [["Y", "4c", 0, 0.0817, 0.25], ["Y", "4c", 0, 0.4087, 0.25], ["Y", "8d", 0.25, 0.25, 0], ["Ga", "4c", 0, 0.8845, 0.25], ["C", "4c", 0, 0.2508, 0.25], ["Sb", "4c", 0, 0.6083, 0.25]], "relaxed_in": "r²SCAN", "before_relaxation": {"source": "a calculated one from the Alexandria database", "space_group": "Cmcm", "cell": {"a": 6.744, "b": 15.591, "c": 6.744}, "sites": [["Y", "4c", 0, 0.0825, 0.25], ["Y", "4c", 0, 0.4088, 0.25], ["Y", "8d", 0.25, 0.25, 0], ["Ga", "4c", 0, 0.8843, 0.25], ["C", "4c", 0, 0.2497, 0.25], ["Sb", "4c", 0, 0.6083, 0.25]]}}, "notes_on_the_results": {"notes": ["The formation energy is relative to hcp Y (ferromagnetic in r²SCAN, unlike the real metal; the moments lower that metal by about 40 meV per Y atom), α-Ga, graphite and rhombohedral Sb.", "No lower state came from starting with parallel spins.", "It has no gap, as the valence and conduction bands overlap, by at least 0.41 eV.", "With spin–orbit coupling it has no gap, as the valence and conduction bands overlap by at least 0.37 eV. Without it there is none, as they overlap by at least 0.41 eV. The two overlaps come from different k-points, so a change in them needn't all be the coupling's."]}, "run_times": {"relaxation_and_ground_state": ["The learned potential PET-MAD, first guess at the structure, which DFT may not use (14 atoms): 17 s on 4 vCPUs (AMD EPYC).", "r²SCAN single point, 2 runs (14 atoms): 14 s (120 k-points, light settings) and 20 s (36 k-points, spin-polarised) on 4 vCPUs (Intel Xeon).", "r²SCAN single point, 3 runs (14 atoms): from 10 s (120 k-points, spin-polarised, light settings) to 13 s (288 k-points) on 16 vCPUs (AMD EPYC), summing to 35 s.", "r²SCAN relaxation (14 atoms, 120 k-points, 5 steps): 16 s on 16 vCPUs (AMD EPYC).", "r²SCAN single point with band energies, 4 runs (14 atoms, 144 k-points): from 11 s (bands at 25 k-points) to 26 s (bands at 383 k-points) on 16 vCPUs (AMD EPYC), summing to 65 s.", "r²SCAN single point with density of states (14 atoms, 75 k-points, 600-point k-mesh for the density of states): 15 s on 16 vCPUs (AMD EPYC).", "r²SCAN+SOC single point with density of states (14 atoms, 75 k-points, 600-point k-mesh for the density of states): 39 s on 16 vCPUs (AMD EPYC).", "r²SCAN+SOC single point with band energies (14 atoms, 75 k-points, bands at 13 k-points): 17 s on 16 vCPUs (AMD EPYC).", "Together these used 53 vCPU-minutes."]}}